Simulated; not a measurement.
{"formula": "CsMg4AsP2", "space_group": "P4/mmm", "property": "band gap", "method": {"name": "HSE06, without phonons or spin–orbit coupling, but for the values that name the coupling", "program": "dft", "known_error": "In our tests on 150 semiconductors to which it gave 1 to 4 eV, HSE06 missed the measured gap by 0.3 eV on average, and was up to about 1 eV too narrow in ionic ones."}, "notes": ["HSE06's band edges were sought on its k-mesh, at points where the ground state's bands lie at or near their edges, and where its own levels pointed to a narrower gap. So a place that symmetry doesn't fix is usually taken from those bands, and is only rough.", "Coordinates of k are in the reciprocal axes of the conventional cell."], "values": {"band_gap_eV": 1.85, "gap_type": "indirect", "valence_top_at": "near k = (0.08, 0.08, 0)", "conduction_bottom_at": "M", "least_direct_gap_eV": 2.04, "least_direct_gap_at": "Γ", "band_gap_with_spin_orbit_eV": 1.85}, "structure": {"cell": {"a": 4.398, "c": 10.543}, "sites": [["Cs", "1a", 0, 0, 0], ["Mg", "4i", 0, 0.5, 0.3407], ["As", "1b", 0, 0, 0.5], ["P", "2h", 0.5, 0.5, 0.2232]], "relaxed_in": "r²SCAN+rVV10", "starting_structure": "a calculated one from the Open Quantum Materials Database"}, "ground_state": {"method": "r²SCAN+rVV10", "program": "dft", "energy_above_hull_meV_per_atom": 18, "band_gap_eV": 1.53, "magnetic_order": "none"}, "notes_on_the_results": {"notes": ["Spin–orbit coupling doesn't change the gap in r²SCAN on this structure, and so is taken not to change HSE06's."]}, "run_times": {"this_property": ["HSE06 single point with band energies (8 atoms, 64 k-points, bands at 2 k-points): 23 s on 16 vCPUs (Intel Xeon).", "r²SCAN single point, 2 runs (8 atoms): 7 s (64 k-points) and 7 s (196 k-points) on 4 vCPUs (Intel Xeon).", "r²SCAN single point with band energies, 2 runs (8 atoms, 64 k-points): 7 s (bands at 15 k-points) and 9 s (bands at 41 k-points) on 4 vCPUs (Intel Xeon).", "r²SCAN+SOC single point with band energies (8 atoms, 64 k-points, with a search for the band edges over many further k-points): 8 s on 16 vCPUs (Intel Xeon).", "Together these used 10 vCPU-minutes.", "Of these, the runs added for a study of the band edges with spin–orbit coupling (methods run: r²SCAN, r²SCAN+SOC) used 4.1 vCPU-minutes.", "A calculation may also rest on runs that weren't added for it."]}}